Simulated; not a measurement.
{"subject": "Segregation of W in place of Sc to the coincidence interface of Al3Sc(111) with N-terminated TiN(111)", "series": ["Guests in place of Sc at the coincidence interface of Al3Sc(111) with N-terminated TiN(111), in which the guest changes", "W in place of Sc at the interfaces of Al3Sc (L12), in which the other material or the faces that meet changes"], "method": "Plane-wave PAW r²SCAN, at a cutoff of 510 eV, with no spin–orbit coupling, zero-point energy or entropy. The periodic cell has 156 sites and one guest for every 0.87 nm² of the interface, 10.0 Å from its images. Its size is fixed, and its second interface, whose atoms are held, is 13.0 Å away across the Al3Sc. The learned potential PET-MAD proposed forms at the interface from 24 starts. r²SCAN relaxed 2 of those forms, mostly the likeliest to be lowest. The perfect crystal, in a cell of 108 sites, was searched likewise. Throughout, the perfect crystal included, the guest replaces one Sc atom. It may prefer another sort of site, which isn't compared here. A guest beside a vacancy wasn't tried, and a large one may lie lower there. Nor was it tried on the sites of the TiN or inside that, where it may lie lower. Relaxations ran to 0.015 eV/Å, looser than the program's default, on 4 k-points with a Gaussian smearing of 0.25 eV. Each energy is a single point on 27 k-points, at a smearing of 0.15 eV, with a search for lower electronic states, extrapolated to no smearing. In those the program solves a few k-points and interpolates to the rest, which isn't its default, and the search's trials take a coarser mesh. The other cells' meshes are about as dense. The other methods are such single points on r²SCAN's lowest structures, scaled to their own volume of Al3Sc: PBEsol (480 eV, lengths × 0.9961) and RPBE (480 eV, lengths × 1.0128). Neighbours are an element's atoms up to 1.25 times as far as its nearest. A Bader charge is left out where the program warned that the basins are ill-defined. A segregation energy is a form's energy less that of the guest's lowest form in the perfect crystal, so a negative one means that the interface binds it. Whether the guest would dissolve or precipitate isn't tested.", "known_errors": "In our tests on 6 cases at interfaces, twice the area moved the lowest segregation energy by 0.04 eV on average (8% of the mean size, and at most 0.11 eV), and the change in the work of separation by 0.07 eV on average (8% of the mean size, and at most 0.18 eV). Harder searches on other potentials found a form over 0.05 eV lower, in the bulk or at the interface, in none of 20 random cases, and on the faces in 4 of 20. None of those tests had a compound wire or SiO2. ", "lab_check": "Too few measurements could be compared to pass or fail our segregation energies at interfaces. Against the only one, a loosely measured enthalpy at Al's interface with Al₂O₃, r²SCAN bound the guest too weakly, by 57% of the measured size.", "clean_interface": {"method": "r²SCAN", "surface_cells_of_wire_and_partner": [1, 4], "angle_between_their_shortest_lattice_vectors_deg": 0.0, "wire_strain_percent": 0, "partner_principal_strains_percent": [-3.4, -3.4], "wire_thickness_A": 13.0, "partner_thickness_A": 8.8, "wire_atoms_in_a_full_layer": 12, "wire_atoms_added_at_the_interface": 0, "wires_outer_layers": [{"atoms": 12, "spacing_from_the_partners_first_layer_A": 1.15}], "pairs_across_the_interface": {"Al-N": {"shortest_A": 1.98, "within_2.3_A": {"pairs_per_nm2": 31.1, "mean_A": 1.98}}, "Al-Ti": {"shortest_A": 2.95, "within_3.37_A": {"pairs_per_nm2": 31.1, "mean_A": 2.96}}, "Sc-N": {"shortest_A": 2.16, "within_2.89_A": {"pairs_per_nm2": 10.4, "mean_A": 2.16}}, "Sc-Ti": {"shortest_A": 3.1, "within_3.96_A": {"pairs_per_nm2": 10.4, "mean_A": 3.1}}}, "work_of_separation_J_m2": 4.72, "work_of_parting_one_layer_within_the_wire_J_m2": 2.67, "found_by": "learned potentials' searches over translations and the number of the wire's formula units, with the lowest forms relaxed in r²SCAN. The orientation and termination were chosen, and the interface was kept sharp."}, "in_the_perfect_crystal": [{"form": "in place of Sc", "r²SCAN": {"site_without_the_guest": {"neighbours": "12 Al at a mean 2.89 Å", "Voronoi_volume_A3": 17.1}, "guest_to_neighbours_A": {"Al": [2.84, 2.84, 2.84, 2.84, 2.84, 2.84, 2.84, 2.84, 2.84, 2.84, 2.84, 2.84]}, "guest_Voronoi_volume_A3": 16.2, "largest_move_of_the_host_A": 0.05, "guest_Bader_charge_e": -2.5}}], "at_the_interface": [{"form": "in place of Sc, 3.0 Å from the plane (the roomiest site)", "such_places_per_nm2": 3.46, "r²SCAN": {"site_without_the_guest": {"neighbours": "12 Al at a mean 2.91 Å and 6 N at a mean 4.36 Å", "Voronoi_volume_A3": 17.3}, "guest_to_neighbours_A": {"Al": [2.79, 2.79, 2.8, 2.82, 2.82, 2.82, 2.83, 2.83, 2.83, 2.93, 2.94, 2.94]}, "guest_Voronoi_volume_A3": 16.3, "largest_move_of_the_host_A": 0.08, "guest_Bader_charge_e": -2.65, "segregation_energy_eV": -0.37}}, {"form": "in place of Sc, 0.7 Å from the plane (the tightest site)", "such_places_per_nm2": 3.46, "r²SCAN": {"site_without_the_guest": {"neighbours": "3 N at a mean 2.16 Å and 9 Al at a mean 2.88 Å", "Voronoi_volume_A3": 13.5}, "guest_to_neighbours_A": {"N": [2.25, 2.25, 2.25], "Al": [2.66, 2.67, 2.67, 2.84, 2.84, 2.84, 2.84, 2.84, 2.85]}, "guest_Voronoi_volume_A3": 13.1, "largest_move_of_the_host_A": 0.07, "segregation_energy_eV": 0.38}}], "lowest_form": {"segregation_energy_eV": {"r²SCAN": -0.37, "PBEsol": -0.35, "RPBE": -0.31}, "agreement": "The methods agree on the sign. In r²SCAN, PBEsol and RPBE the interface binds the guest. They span 0.06 eV, or 16% of the largest."}, "cohesion": {"method": "The cell is parted between its two materials by 13 Å of vacuum, with a dipole correction, and relaxed. The change in the work of separation is the guest's energy on the faces less that in its lowest form at the interface (Rice and Wang's measure), so a positive one strengthens it and a negative one embrittles it. This is ideal brittle parting, with no plasticity, and it matters only as far as the guest gathers there. r²SCAN relaxed 2 of the potential's forms on the faces. The two materials stay joined at the cell's second interface.", "lab_check": "This sort missed its lab check, of the sign of a guest's effect on adhesion. With the guest in the lowest form that counted on either face, r²SCAN (in some cases r²SCAN+rVV10) had the right sign in 12 of 13 cases where it lowers a measured adhesion, and in 6 of 11 where it raises one (3 of 11 before we found values on oxides' faces unsound, and stopped counting them). With the guest kept on the wire's face those were 9 of 13 and 9 of 11. Most of the measurements are loose, and a bare face can be far more reactive than a real one.", "doubts": ["Some of these results are doubtful; see the notes after them."], "with_the_guest_on_the_face_of_the_wire": {"form": "in place of Sc, 0.5 Å beneath the outermost plane of the face of Al3Sc, though open to the vacuum", "r²SCAN": {"site_without_the_guest": {"neighbours": "9 Al at a mean 2.88 Å"}, "guest_off_that_site_A": 0.31, "guest_to_neighbours_A": {"Al": [2.61, 2.62, 2.62, 2.84, 2.84, 2.84, 2.84, 2.85, 2.85]}, "largest_move_of_the_host_A": 0.11, "guest_Bader_charge_e": -2.57, "change_in_work_function_eV": -0.01, "segregation_energy_eV": -1.18}, "change_in_work_of_separation_eV_per_guest": {"r²SCAN": -0.81, "PBEsol": -0.74, "RPBE": -0.68}, "at_this_coverage": {"r²SCAN": {"J_m2": -0.15, "percent_of_the_clean_work": -3.2}}, "agreement": "The methods agree on the sign. In r²SCAN, PBEsol and RPBE it lowers the work of this parting, which may not be the easiest. They span 0.13 eV, or 16% of the largest."}, "with_the_guest_on_the_face_of_the_other_material": "No form there counted, so there's no value, though that parting may be the easier one.", "notes_on_the_results": {"doubts": ["The clean Al3Sc parts more easily within itself, so this isn't where the joint would break, and its own atoms may also gain by staying on the other face."]}}, "structure": {"about": "The lowest form at the interface, relaxed in r²SCAN, in Å, from the guest outwards. The interface is normal to z.", "cell": [[8.669, 5.005, 0.0], [-8.669, 5.005, 0.0], [2.89, -1.668, 21.847]], "atoms": "W 0.00 0.00 0.00; Al -1.42 -0.82 -2.26; Al 1.42 -0.82 -2.26; Al 0.00 1.65 -2.26; Al -1.39 -2.45 0.07; Al -2.82 0.03 0.07; Al 1.40 -2.45 0.07; Al 2.83 0.02 0.07; Al 1.43 2.44 0.07; Al -1.43 2.44 0.07; Al 0.00 -1.62 2.44; Al -1.41 0.82 2.44; Al 1.42 0.82 2.44; N -1.40 -0.81 3.57; N 1.41 -0.81 3.57; N 0.00 1.63 3.57; Sc 0.00 -3.35 -2.30; Sc -2.90 1.68 -2.30; Sc 2.90 1.68 -2.30; Sc -2.90 -1.67 2.32; Sc 2.91 -1.67 2.32; Sc 0.00 3.36 2.32; N 0.00 -3.33 3.51; N -2.89 1.68 3.52; N 2.89 1.68 3.52; Ti 0.00 0.00 4.93; Al -1.43 0.83 -4.66; Al 0.00 -1.66 -4.66; Al 1.44 0.83 -4.66; Al -2.88 -3.32 -2.30; Al -4.32 -0.83 -2.30; Al 4.33 -0.83 -2.30; Al -1.44 4.17 -2.30; Al 1.44 4.17 -2.30; Al 0.00 -4.98 0.06; Al -4.32 2.50 0.06; Al 4.32 2.50 0.06; Al 1.49 -4.17 2.50; Al -4.36 0.81 2.50; Al 4.36 0.81 2.50; Ti 1.45 -2.49 4.92; Ti -1.44 -2.49 4.92; Ti -2.88 0.00 4.92; Ti 2.89 0.00 4.92; Ti -1.44 2.50 4.92; Ti 1.44 2.50 4.92; Sc -2.88 -1.66 -4.68; Sc 2.88 -1.66 -4.68; Sc 0.00 3.33 -4.68; N 2.90 -3.37 3.64; N -4.37 -0.81 3.64; N 4.37 -0.81 3.64; Sc -5.78 0.00 0.06; Sc 5.78 0.01 0.06; N 0.00 -1.67 6.16; N -1.45 0.84 6.16; N 1.45 0.84 6.16; Al -4.34 0.84 -4.67; Al -2.89 3.35 -4.67; Al 4.34 0.84 -4.67; Al -5.78 1.68 -2.30; Al -5.79 -1.63 2.50; Al 5.79 -1.62 2.50; N -2.89 -1.66 6.15; N 2.89 -1.66 6.15; N 0.00 3.34 6.15; Ti -4.33 -2.49 4.93; N 5.78 1.64 3.64; Ti 4.33 -2.49 4.93; Sc 0.00 0.00 -7.05; N -1.44 -4.16 6.17; N 1.44 -4.16 6.17; N -4.32 0.84 6.17; N 4.33 0.84 6.17; N 2.89 3.33 6.17; Ti -1.44 -0.83 7.41; Ti 1.44 -0.83 7.41; Ti 0.00 1.67 7.40; Al -5.78 -1.66 -4.67; Al 1.46 -2.49 -7.04; Al -2.89 -0.01 -7.04; Al -1.45 -2.49 -7.05; Al 2.89 -0.01 -7.04; Al -1.44 2.51 -7.04; Ti -5.78 0.00 4.97; Al 1.44 2.51 -7.05; Ti 5.78 0.00 4.97; Al 7.19 0.83 2.50; N -7.19 -0.80 3.64; N 7.19 -0.80 3.64; Ti 0.00 -3.33 7.41; Ti -2.89 1.67 7.41; Ti 2.89 1.67 7.41; N 5.78 -1.67 6.17; Ti -2.89 -3.33 7.41; Ti 2.89 -3.33 7.41; Ti -4.33 -0.83 7.41; Ti 4.33 -0.83 7.41; Al -4.32 -2.49 -7.05; Al -7.22 0.83 -4.67; Al 0.00 5.00 -7.05; Al 7.22 0.83 -4.67; Al -4.34 2.51 -7.05; N 0.00 0.00 8.67; N -1.44 -2.50 8.66; N -2.89 0.01 8.66; N 1.44 -2.50 8.66; Sc -5.78 0.01 -7.06; Sc 5.78 0.00 -7.06; N 2.89 0.01 8.66; N -1.45 2.50 8.66; N 1.45 2.50 8.66; Al -1.40 -0.81 -9.52; Al 1.40 -0.81 -9.52; Al 0.00 1.62 -9.52; Sc 0.00 -3.33 -9.33; Sc -2.89 1.67 -9.33; Sc 2.89 1.67 -9.33; Ti 8.67 0.00 4.93; N 0.00 -4.99 8.66; N 4.33 2.50 8.66; N 4.34 -2.50 8.66; Ti 0.00 -1.66 9.89; Ti -1.44 0.83 9.89; Ti 1.44 0.83 9.89; Ti -7.22 -0.83 7.41; Ti 7.23 -0.83 7.41; Ti -2.89 -1.67 9.86; Ti 2.89 -1.66 9.86; Ti 0.00 3.34 9.86; N -5.78 0.00 8.67; N 5.78 0.00 8.67; Al -4.38 -0.81 -9.52; Al 4.38 -0.81 -9.52; Al -1.49 4.20 -9.52; N 0.00 -1.63 -10.65; N -1.41 0.82 -10.65; N 1.42 0.82 -10.65; Ti 1.45 -4.17 9.89; Ti -4.34 0.83 9.89; Ti 4.34 0.83 9.89; N -2.89 -1.67 -10.51; N 2.89 -1.67 -10.51; N 0.00 3.34 -10.51; Al -5.78 1.62 -9.52; Al 5.78 1.62 -9.52; N -4.36 0.82 -10.65; N -2.89 3.37 -10.65; N 4.37 0.82 -10.65; Ti -5.78 -1.66 9.89; Ti 5.78 -1.66 9.89; Al -7.18 -0.81 -9.52; N -5.78 -1.63 -10.65; Ti 7.22 0.83 9.89; N -7.19 0.82 -10.65; N 7.20 0.82 -10.65"}, "run_times": ["relaxations with the learned potential PET-MAD, which propose the guest's sites, 3 runs (108 to 156 atoms): 68 to 105 s each on 16 vCPUs (AMD EPYC).", "r²SCAN relaxation, 10 runs (108 to 156 atoms): 79 to 475 s each on 8 vCPUs (AMD EPYC, AMD EPYC 9755, Intel Xeon, Intel Xeon 6975P-C).", "r²SCAN single point, with a search for lower electronic states, in the DFT code, 2 runs (108 atoms): 305 to 355 s each on 8 vCPUs (AMD EPYC).", "PBEsol stresses of the perfect crystal, for its lattice, in the DFT code (4 atoms): 5 s on 16 vCPUs (AMD EPYC).", "PBEsol single point, with a search for lower electronic states, in the DFT code, 2 runs (108 atoms): 95 to 137 s each on 8 vCPUs (AMD EPYC).", "RPBE stresses of the perfect crystal, for its lattice, in the DFT code (4 atoms): 5 s on 16 vCPUs (AMD EPYC).", "RPBE single point, with a search for lower electronic states, in the DFT code, 2 runs (108 atoms): 166 to 195 s each on 8 vCPUs (AMD EPYC, Intel Xeon).", "r²SCAN single point, with a search for lower electronic states, in the DFT code, 4 runs (156 atoms): 594 to 1,340 s each on 16 vCPUs (AMD EPYC, AMD EPYC 9755, Intel Xeon).", "PBEsol single point, with a search for lower electronic states, in the DFT code (156 atoms): 332 s on 16 vCPUs (AMD EPYC).", "PBEsol single point, with a search for lower electronic states, in the DFT code, 2 runs (156 atoms): 19 to 27 s each on one H200.", "RPBE single point, with a search for lower electronic states, in the DFT code (156 atoms): 366 s on 16 vCPUs (AMD EPYC 9755).", "RPBE single point, with a search for lower electronic states, in the DFT code, 2 runs (156 atoms): 25 to 43 s each on one H200.", "r²SCAN single point, with a search for lower electronic states, in the DFT code, 2 runs (156 atoms): 53 to 54 s each on one H100.", "PBEsol single point, with a search for lower electronic states, in the DFT code, 2 runs (156 atoms): 33 to 36 s each on one H100.", "RPBE single point, with a search for lower electronic states, in the DFT code, 2 runs (156 atoms): 28 to 30 s each on one H100."]}